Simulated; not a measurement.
{"formula": "BaLuCuS3", "space_group": "Cmcm", "property": "relaxed structure and formation energy", "method": {"name": "r²SCAN", "program": "dft", "known_error": "On compounds other than oxides and halides in our tests, it missed measured formation enthalpies by 0.06 eV per atom and volumes by 1.6% on average. Its competing phases and elements may have used any of our builds. Put on one zero, their energies agreed within 0.13 meV per atom in nine of ten, but about one magnetic run in fifty ended in another state."}, "notes": ["A learned potential took the relaxation's first steps, and DFT finished it. No distortion of lower symmetry was looked for, except any that an order of spins or orbitals brings, so the crystal may be unstable against one.", "The hull is built from a list of measured and predicted phases of these elements, in the same method. Most of those were relaxed by a learned potential and then loosely by DFT, which in a few left the potential's cell as it was.", "In our tests the cohesive energies of 22 transition metals missed by 0.4 eV per atom on average, and a compound carries its elements' errors in proportion.", "A label such as S1 counts that element's sites, in the structure's order.", "The formation energy is relative to bcc Ba, hcp Lu (ferromagnetic in r²SCAN, unlike the real metal; the moments lower that metal by about 25 meV per Lu atom), fcc Cu and orthorhombic S₈.", "r²SCAN puts Cu's and Ag's filled d levels too high, so such a compound's gap is typically 0.6 to 1.1 eV too narrow, and can close."], "structure": {"cell": {"a": 3.96, "b": 13.504, "c": 10.054}, "sites": [["Ba", "4c", 0, 0.2563, 0.25], ["Lu", "4a", 0, 0, 0], ["Cu", "4c", 0, 0.5328, 0.25], ["S", "4c", 0, 0.9359, 0.25], ["S", "8f", 0, 0.3703, 0.5597]], "relaxed_in": "r²SCAN", "before_relaxation": {"source": "a calculated one, made by putting other elements into a structure from the Materials Project or the Crystallography Open Database and relaxing it with the learned potential PET-OMat", "space_group": "Cmcm", "cell": {"a": 3.982, "b": 13.556, "c": 10.074}, "sites": [["Ba", "4c", 0, 0.2548, 0.25], ["Lu", "4a", 0, 0, 0], ["Cu", "4c", 0, 0.5318, 0.25], ["S", "4c", 0, 0.9353, 0.25], ["S", "8f", 0, 0.3708, 0.5593]]}}, "values": {"formation_energy_eV_per_atom": -1.956, "energy_above_hull_meV_per_atom": 0, "cohesive_energy_eV_per_atom": 5.14, "band_gap_eV": 1.37, "gap_is_direct": false, "least_direct_gap_eV": 1.55, "density_g_per_cm3": 5.83, "volume_Å3_per_atom": 22.4, "magnetic_order": "none", "dimensions_of_bonding": 3, "is_polar": false, "nearest_neighbours_Å": {"Cu–S": 2.32, "Lu–S": 2.66, "Ba–S": 3.13}, "neighbours": {"Ba": "8 S (2 at 3.13, 4 at 3.24 and 2 at 3.47 Å)", "Lu": "6 S (2 at 2.66 and 4 at 2.71 Å) and 4 Cu at 3.23 Å [LuS₆ octahedron, angles 86 to 94°]", "Cu": "4 S (2 at 2.32 and 2 at 2.37 Å) and 4 Lu at 3.23 Å [CuS₄ tetrahedron]", "S1": "2 Cu at 2.37 Å (113° apart), 2 Lu at 2.66 Å and 2 Ba at 3.13 Å", "S2": "1 Cu at 2.32 Å, 2 Lu at 2.71 Å and 3 Ba (2 at 3.24 and 1 at 3.47 Å)"}, "shortest_distances_of_other_pairs_Å": {"Ba–Cu": 3.61, "Ba–Ba": 3.96, "Lu–Lu": 3.96, "Cu–Cu": 3.96}, "lowest_mixture_of_other_formulas": [{"formula": "Ba2LuCu2S5", "space_group": "C2/m", "share_of_atoms": 0.556, "formation_energy_eV_per_atom": -1.712, "structure_is_by_analogy": true}, {"formula": "BaLu2S4", "space_group": "Pnma", "share_of_atoms": 0.389, "formation_energy_eV_per_atom": -2.431, "structure_is_from": "the Materials Project"}, {"formula": "Cu", "share_of_atoms": 0.056}], "energy_above_that_mixture_meV_per_atom": -60}, "notes_on_the_results": {"notes": ["Through its 8 S, Ba shares faces with 2 Ba, edges with 4 Ba, 6 Lu and 3 Cu, and corners with 4 Lu and 4 Cu. Through its 6 S, Lu shares edges with 6 Ba, 2 Lu and 4 Cu, and corners with 4 Ba and 2 Lu (Lu–S–Lu 142°). Through its 4 S, Cu shares edges with 3 Ba and 4 Lu, and corners with 4 Ba and 2 Cu (Cu–S–Cu 113°).", "No other structure of this formula was found to lie lower.", "The relaxed crystal is itself among the listed phases, one built by analogy with a form of BaErCuS₃.", "No moments survive from a start with parallel spins.", "The band gap is indirect, from Γ to the zone-boundary point k = (0, 1, 0). The least direct gap lies at the zone-boundary point k = (0, 1, 0). Here k is in the reciprocal axes of the conventional cell."]}, "run_times": {"relaxation_and_ground_state": ["r²SCAN single point, 2 runs (12 atoms): 12 s (180 k-points) and 18 s (48 k-points, spin-polarised) on 4 vCPUs (Intel Xeon).", "r²SCAN relaxation (12 atoms, 48 k-points, 4 steps): 15 s on 4 vCPUs (AMD EPYC).", "r²SCAN single point with band energies (12 atoms, 48 k-points, bands at 66 k-points): 10 s on 16 vCPUs (AMD EPYC).", "r²SCAN single point with band energies, 2 runs (12 atoms, 48 k-points): 11 s (bands at 7 k-points) and 14 s (bands at 23 k-points) on 4 vCPUs (Intel Xeon).", "Together these used 7.3 vCPU-minutes."]}}